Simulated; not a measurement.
{"formula": "GaAl2P3", "space_group": "Cc", "property": "surface energy and band edges", "of": {"face": "(0 1 0)", "termination": "GaAlP2, with Al2P2 at 1.93 Å beneath it as cut"}, "method": {"name": "r²SCAN on a slab, with HSE06 for the band edges that are marked so", "program": "dft", "known_error": "In our tests on ten faces, ionisation energies were on average 0.4 eV off in HSE06 and 0.8 in r²SCAN, and up to 1.1 and 1.7 too low (MgO), and seven faces' affinities 0.3 and 0.4 eV off on average, and up to 0.9 and 1.2; the surface energy is untested."}, "notes": ["The band edges are the crystal's own, and leave out the face's states in the gap.", "The cut breaks 4.7 Al–P (2.37 Å) and 4.7 Ga–P (2.37 Å) bonds per nm², for the two new faces together.", "The slab is bare and stoichiometric. A learned potential (PET-OMat) chose its cut and starting positions, from which r²SCAN relaxed it, with its middle held. A reconstruction may have been missed.", "The remaining notes are on the crystal's structure and ground state.", "The gap in r²SCAN is typically 20 to 30% too narrow, by our tests."], "values": {"surface_energy_J_per_m2": 0.97, "ionisation_energy_eV": 5.8, "electron_affinity_eV": 3.88, "ionisation_energy_hse06_eV": 6.04, "electron_affinity_hse06_eV": 3.76, "gap_at_face_eV": 1.4, "empty_surface_states_below_conduction_bottom_eV": 0.52, "tensile_surface_stress_averaged_over_directions_N_per_m": 0.5, "outer_atoms_move_out_from_slab_middle_A": {"P": 0.16, "Al": -0.44, "Ga": -0.44}}, "structure": {"cell": {"a": 6.702, "b": 11.606, "c": 6.701, "beta": 109.48}, "sites": [["Ga", "4a", 0, 0.083, 0], ["Al", "4a", 0.0002, 0.2499, 0.5001], ["Al", "4a", 0.4996, 0.0834, 0.5], ["P", "4a", 0.3749, 0.4168, 0.1252], ["P", "4a", 0.3752, 0.2503, 0.6251], ["P", "4a", 0.3749, 0.0834, 0.125]], "relaxed_in": "r²SCAN", "starting_structure": "a calculated one from the Alexandria database", "slab": {"atoms": 36, "thickness_A": 17.4, "surface_cell": {"a": 6.7, "b": 6.7, "gamma": 70.5}}}, "ground_state": {"method": "r²SCAN", "program": "dft", "energy_above_hull_meV_per_atom": 3, "magnetic_order": "none"}, "run_times": {"this_property": ["The learned potential PET-OMat, first guess at the structure, which DFT may not use (12 atoms): 8 s on 4 vCPUs (Intel Xeon).", "The learned potential PET-OMat, screening and relaxations of candidate slabs, 5 runs (at most 128 atoms): from 28 s (1 face) to 4.1 min (15 faces) on 16 vCPUs (AMD EPYC), summing to 7.4 min.", "r²SCAN relaxation in a fixed cell, 2 runs (cell with vacuum, 4 steps): 37 s (24 atoms, 9 k-points) and 2.8 min (72 atoms, 4 k-points) on 4 vCPUs (Intel Xeon).", "r²SCAN relaxation in a fixed cell, 4 runs (cell with vacuum, 4 steps): from 17 s (36 atoms, 9 k-points) to 55 s (108 atoms, 4 k-points) on 16 vCPUs (AMD EPYC), summing to 2.1 min.", "r²SCAN single point, 11 runs: from 9 s (12 atoms, 45 k-points) to 1.8 min (72 atoms, 6 k-points, cell with vacuum) on 4 vCPUs, summing to 4.9 min.", "r²SCAN single point, 15 runs: from 14 s (36 atoms, 9 k-points, cell with vacuum) to 2.4 min (72 atoms, 45 k-points, cell with vacuum) on 16 vCPUs (AMD EPYC), summing to 13 min.", "r²SCAN single point with band energies, 3 runs (cell with vacuum): from 25 s (36 atoms, 9 k-points, bands at 20 k-points) to 1.9 min (108 atoms, 6 k-points, bands at 11 k-points) on 16 vCPUs (AMD EPYC), summing to 4.0 min.", "r²SCAN single point with band energies, 2 runs (12 atoms, bands at 1 k-point): 5 s (3×3×3 k-mesh) and 6 s (36 k-points) on 4 vCPUs (AMD EPYC).", "HSE06 single point with band energies (12 atoms, 36 k-points, bands at 2 k-points): 14 s on 16 vCPUs (AMD EPYC).", "HSE06 single point, 3 runs (cell with vacuum): from 62 s (24 atoms, 4 k-points) to 26 min (72 atoms, 4 k-points) on 16 vCPUs (AMD EPYC), summing to 36 min.", "Together these used 17 vCPU-hours.", "These runs were for 7 cuts of its faces together."]}}